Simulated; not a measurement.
{"formula": "CuC10O2N2H8S2", "space_group": "P-1", "property": "effective masses", "method": {"name": "r²SCAN+rVV10 without spin–orbit coupling or phonons, as the bare bands' conductivity masses, averaged over each edge's carriers at 300 K", "program": "The DFT code and BoltzTraP2 26.3.1"}, "notes": ["A carrier's mass is the harmonic mean over directions.", "The distance to the next band is the least at one k-point, among the states within 0.1 eV of the edge.", "A density-of-states mass is that of one band with both spins which would hold as many carriers.", "The moments are held in their order, which a real crystal may have lost at 300 K. Another order, even of nearly the same energy, can halve or double a heavy mass.", "Coordinates of k are in the reciprocal axes of the conventional cell.", "The remaining notes are on the crystal's structure and ground state.", "Without a U, the gap in r²SCAN+rVV10 of a compound with moments on an open d shell can be several times too narrow.", "r²SCAN+rVV10 can choose the wrong magnetic order, or give one to a crystal that really has none."], "caution": "Some of these results are doubtful; see the notes after them.", "values": {"electron_mass_mₑ": 11, "electron_masses_by_direction_mₑ": {"at 7° from [10−1]": 5.3, "at 16° from b": 22, "at 34° from [1−11]": 29}, "electron_density_of_states_mass_mₑ": 6.3, "effective_density_of_conduction_states_at_300_K_per_cm3": 4e+20, "conduction_bottom_at": "zone-boundary point k = (0.5, 0, 0)", "distance_to_the_next_conduction_band_of_its_spin_eV": 1.07, "distance_to_the_conduction_bottom_of_the_other_spin_eV": 1.11, "hole_mass_mₑ": 6.1, "hole_masses_by_direction_mₑ": {"at 9° from the normal to the bc plane": 2.7, "at 11° from c": 14, "at 10° from the normal to the ac plane": 23}, "hole_density_of_states_mass_mₑ": 3.7, "effective_density_of_valence_states_at_300_K_per_cm3": 1.8e+20, "valence_top_at": "zone-boundary point k = (0, 0, 0.5)", "distance_to_the_next_valence_band_of_its_spin_eV": 0.21, "distance_to_the_valence_top_of_the_other_spin_eV": 0.12}, "structure": {"cell": {"a": 4.015, "b": 7.508, "c": 8.86, "alpha": 82.53, "beta": 87.98, "gamma": 86.46}, "sites": [["N", "2i", 0.3053, 0.7283, 0.8452], ["H", "2i", 0.0872, 0.3619, 0.4821], ["H", "2i", 0.2518, 0.0508, 0.4365], ["H", "2i", 0.2746, 0.4557, 0.9035], ["H", "2i", 0.3207, 0.6205, 0.3033], ["Cu", "1a", 0, 0, 0], ["C", "2i", 0.2588, 0.3384, 0.3888], ["C", "2i", 0.3503, 0.1643, 0.3649], ["C", "2i", 0.394, 0.5562, 0.8244], ["C", "2i", 0.3867, 0.481, 0.2916], ["C", "2i", 0.4273, 0.8723, 0.754], ["O", "2i", 0.0879, 0.7542, 0.9587], ["S", "2i", 0.3007, 0.0854, 0.7893]], "relaxed_in": "r²SCAN+rVV10", "starting_structure": "a measured one from the Crystallography Open Database"}, "ground_state": {"method": "r²SCAN+rVV10", "program": "dft", "energy_above_hull_meV_per_atom": 350, "magnetic_order": "ferromagnetic", "kind_of_order_is_decided_in_this_method": false}, "notes_on_the_results": {"notes": ["The gap of these bands, 1.24 eV, is well under HSE06's, 2.81, but HSE06 can overstate the gaps of such compounds, so either may be the nearer.", "The remaining notes are on the crystal's structure and ground state.", "The magnetic order is undecided, since the lowest states are too close to rank with confidence.", "The gap depends on the order: in r²SCAN+rVV10 and on the same k-points, another state, with opposed spins and no net moment, has a gap that is 0.07 eV wider."], "on_the_method": {"known_error": "We have no test on magnets or on crystals of molecules or on bands as narrow as its electrons' and holes', whose masses depend strongly on the functional, and whose real carriers often hop as small polarons."}}, "run_times": {"this_property": ["r²SCAN+rVV10 single point with band energies, 6 runs (25 atoms, 160 k-points, spin-polarised): from 22 s (bands at 1 k-point) to 46 s (bands at 320 k-points) on 16 vCPUs (AMD EPYC), summing to 3.3 min.", "BoltzTraP2, band interpolation and Boltzmann transport (25 atoms, 4 bands, 397 irreducible k-points): 7 s on 4 vCPUs (AMD EPYC).", "Together these used 54 vCPU-minutes."]}}